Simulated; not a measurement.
{"material": "amorphous SiO₂/largely crystalline HfO₂ with an oxide layer of 50% Ga and 50% Po", "family": "dipole layers between amorphous silica and largely crystalline hafnia", "design": {"dopant": "Ga", "codopant": "Po", "share": 50}, "added_cations_1e14_per_cm2": {"Ga": 3.63, "Po": 3.63}, "method": "Learned potentials made this structure. NEP89 quenched the two films, and PET-MAD relaxed them, and then, with every mass set to 25 u, melted the middle of the stack at 5000 K, held it at 3200 K for 4.5 ps, cooled it to 1400 K in 9 ps and then to 100 K, and relaxed it. r²SCAN at 500 eV (PAW, Γ point, dipole correction) then relaxed it for up to 12 steps, towards 0.12 eV/Å. Atoms tagged 0 stayed where the potentials put them, and those tagged 2 moved as one body. The undoped stacks' and crystalline oxides' values were calculated beforehand in the DFT code, with the same PAW files. A threshold shift is the vacuum step of a blank, which is the same stack with a layer of HfO₂, less this stack's.", "check_against_measurements": "This method missed its check: for six elements, differences between mean shifts were 0.32 V off, where 0.25 was allowed and predicting no change gives 0.44. That supports a large change's direction, and not its size. The other quantities are unchecked. No measured shift was compared for Ga. No measured shift was compared for Po.", "limits": "There is no silicon channel, gate metal or fixed charge, and the layer was put at the interface by hand. The potentials have no explicit long-range electrostatics. PET-MAD's energies favour large dipoles more than r²SCAN's do, so it probably exaggerates differences between layers. The slab's free faces can set its gap. The melt's height is fixed by an assumed volume for each oxide, which the added thickness mostly repeats.", "note": "This is one small glass. Its step scatters from glass to glass by 0.6 to 1.2 V, depending on the layer, so only the mean of many is a prediction. A state's shares are as the DFT code divides it among the atoms, and another division would give other shares.", "zero_of_the_shifts": "The blank only adds HfO₂ to HfO₂, which should shift nothing, yet its vacuum step lies 0.26 ± 0.05 V from that of the stack with no layer, for an unknown cause. So the zero of these shifts is unsure by about that much, and those from the blank were mostly more negative than the measured ones.", "threshold_shift_of_all_cells_V": {"mean": -0.516, "standard_error": 0.066, "cells": 127, "mean_from_the_stack_with_no_layer": -0.252}, "r2SCAN": {"vacuum_step_hafnia_less_silica_eV": 0.664, "slab_gap_eV": 1.636, "highest_filled_state_shares": {"O": 0.96, "Si": 0.0, "Hf": 0.04, "Po": 0.0, "Ga": 0.0}, "lowest_empty_state_shares": {"O": 0.43, "Si": 0.05, "Hf": 0.0, "Po": 0.52, "Ga": 0.0}, "threshold_shift_V": -2.341, "largest_force_left_eV_per_angstrom": 0.164, "dopants": {"Ga": {"effective_coordination_number": 4.21, "oxygen_bond_angstrom": 1.88, "share_of_its_oxygens_on_Si": 0.29, "share_of_its_oxygens_on_Hf": 0.57}, "Po": {"effective_coordination_number": 3.14, "oxygen_bond_angstrom": 2.022, "share_of_its_oxygens_on_Si": 0.43, "share_of_its_oxygens_on_Hf": 0.43}}, "Si_O_Si_bridges": 42, "oxygens_on_one_Si": 12, "O_O_bonds": 0}, "structure_from_the_learned_potentials": {"cell_angstrom": [10.5, 10.5, 29.0], "elements": "O O O O Si O O Si Si Si O O Si O O O O Si Si O O O O O Si Si O Si O O O O O Si Si Si O Si Si Si Si O O O O O O Si O O O O O O O O O O Si Si Si O O Si O O Si O O O Si O O O Hf O O Hf O O O Hf O O Hf O Hf Hf O O O O Hf Hf Hf O O O Hf Hf O O O O O O O Hf Hf Hf Hf O O Hf Hf O O O O Hf O O Hf Hf O Hf O Hf O O O Hf O O O O O O Hf O O O O O Po O Po O Ga Po O O Ga O O O Ga O O O O O Ga Po O O", "tags": "0100101111100111011011101001101010000000011100100110101000010000011011102121121212222122211211122112222222111111122211111211211212121212222212111111111111111111111111", "positions_angstrom": [[6.782, 2.084, 7.395], [9.238, 8.22, 10.848], [2.41, 1.189, 8.192], [6.141, 0.869, 5.155], [1.183, 6.52, 11.918], [6.708, 7.78, 6.423], [4.719, 7.654, 11.897], [9.131, 1.276, 11.723], [10.344, 5.184, 9.68], [6.221, 8.211, 11.638], [5.318, 6.938, 17.389], [4.824, 8.987, 5.276], [7.979, 6.825, 6.842], [5.182, 4.965, 12.183], [4.511, 6.113, 9.902], [0.795, 6.302, 10.359], [10.348, 5.186, 8.077], [2.471, 0.426, 9.625], [8.378, 7.286, 9.799], [9.706, 1.882, 7.797], [1.598, 1.359, 10.602], [9.63, 9.578, 19.634], [8.811, 5.711, 10.064], [5.014, 4.557, 7.592], [5.258, 0.568, 10.997], [10.426, 5.354, 6.461], [1.465, 5.712, 6.01], [1.054, 2.722, 11.318], [2.02, 9.403, 9.289], [2.702, 5.34, 8.287], [0.383, 3.758, 10.249], [10.083, 3.88, 5.905], [10.332, 2.241, 12.275], [9.359, 0.531, 8.632], [7.016, 2.098, 5.782], [4.957, 0.007, 5.883], [5.346, 5.989, 5.333], [6.513, 0.741, 8.252], [1.21, 9.049, 7.915], [5.143, 7.518, 5.943], [9.977, 2.309, 6.251], [6.843, 7.63, 10.241], [0.946, 8.152, 12.211], [2.253, 3.297, 12.265], [9.336, 6.486, 5.966], [7.905, 10.429, 8.27], [3.862, 0.121, 10.385], [2.366, 6.455, 7.16], [0.948, 1.643, 5.916], [6.068, 9.836, 11.62], [6.108, 1.207, 9.748], [7.331, 5.355, 7.031], [0.246, 5.646, 12.881], [8.602, 1.874, 5.442], [4.328, 3.563, 9.845], [1.222, 7.476, 7.706], [6.362, 3.542, 5.382], [3.753, 7.246, 6.806], [2.174, 0.802, 6.596], [4.252, 6.15, 11.513], [5.979, 4.816, 6.312], [10.334, 9.829, 8.191], [5.356, 10.391, 7.481], [4.13, 4.898, 8.908], [1.809, 9.721, 6.568], [2.738, 6.124, 12.022], [8.019, 4.219, 15.611], [3.577, 0.885, 5.776], [9.369, 0.976, 10.152], [8.099, 5.343, 14.348], [9.877, 8.71, 12.28], [8.545, 7.534, 8.161], [7.636, 5.682, 22.018], [7.674, 1.883, 17.811], [2.384, 6.802, 22.315], [2.454, 6.952, 14.762], [2.77, 1.72, 20.15], [9.386, 1.55, 22.316], [9.438, 6.989, 20.123], [7.634, 8.209, 21.826], [7.689, 7.324, 18.131], [4.134, 4.218, 23.415], [4.126, 2.961, 21.832], [5.885, 8.174, 23.778], [2.384, 1.553, 22.316], [9.606, 3.775, 15.502], [5.886, 6.8, 22.31], [4.134, 9.467, 23.413], [2.387, 5.368, 23.845], [9.123, 9.949, 16.428], [2.518, 3.576, 17.853], [0.631, 8.208, 21.829], [7.902, 8.368, 19.814], [6.207, 8.865, 17.204], [3.832, 3.248, 19.17], [5.888, 5.366, 23.839], [0.632, 2.959, 21.834], [4.776, 9.11, 18.626], [4.051, 0.257, 19.647], [5.886, 1.55, 22.315], [9.385, 2.923, 23.787], [2.382, 8.175, 23.784], [5.884, 0.114, 23.842], [2.386, 0.116, 23.843], [4.134, 0.436, 22.023], [7.634, 2.958, 21.831], [7.866, 4.728, 19.473], [9.406, 6.039, 18.122], [7.447, 2.77, 19.653], [0.749, 3.278, 17.032], [3.859, 7.294, 19.15], [7.242, 8.065, 15.527], [0.28, 7.619, 18.043], [0.634, 9.464, 23.414], [7.635, 9.463, 23.412], [9.386, 0.113, 23.843], [6.014, 7.062, 20.091], [7.296, 9.846, 18.612], [5.016, 1.865, 11.977], [9.152, 0.552, 18.249], [0.225, 1.497, 17.508], [7.635, 0.434, 22.025], [5.835, 1.972, 16.658], [6.3, 5.55, 18.534], [9.384, 8.172, 23.781], [0.815, 8.42, 19.787], [1.643, 3.559, 15.129], [7.636, 4.216, 23.411], [5.786, 1.603, 20.23], [9.384, 5.366, 23.841], [7.792, 5.135, 16.93], [0.635, 4.215, 23.418], [9.058, 1.671, 20.031], [5.884, 2.926, 23.783], [2.457, 9.468, 19.543], [0.635, 0.432, 22.023], [0.637, 5.68, 22.025], [2.384, 2.925, 23.788], [9.387, 6.799, 22.312], [4.126, 8.21, 21.829], [4.328, 2.336, 15.242], [4.134, 5.684, 22.024], [2.207, 6.902, 20.202], [10.368, 4.401, 18.333], [8.168, 9.719, 14.726], [9.456, 8.26, 13.791], [2.688, 2.271, 14.104], [6.3, 0.096, 16.116], [10.064, 5.4, 14.509], [6.055, 3.416, 11.119], [7.705, 1.901, 12.014], [5.75, 3.527, 18.221], [1.267, 7.477, 16.46], [7.078, 7.753, 12.89], [10.431, 6.24, 16.075], [4.347, 5.281, 19.288], [6.752, 6.663, 14.342], [9.54, 10.313, 12.402], [1.451, 9.207, 15.689], [6.943, 3.081, 15.406], [5.213, 5.888, 14.801], [4.334, 1.413, 18.05], [4.097, 6.745, 15.927], [2.833, 8.885, 14.293], [2.843, 6.97, 17.357], [4.421, 8.642, 15.523]]}, "structure_after_r2SCAN": {"cell_angstrom": [10.5, 10.5, 29.0], "elements": "O O O O Si O O Si Si Si O O Si O O O O Si Si O O O O O Si Si O Si O O O O O Si Si Si O Si Si Si Si O O O O O O Si O O O O O O O O O O Si Si Si O O Si O O Si O O O Si O O O Hf O O Hf O O O Hf O O Hf O Hf Hf O O O O Hf Hf Hf O O O Hf Hf O O O O O O O Hf Hf Hf Hf O O Hf Hf O O O O Hf O O Hf Hf O Hf O Hf O O O Hf O O O O O O Hf O O O O O Po O Po O Ga Po O O Ga O O O Ga O O O O O Ga Po O O", "tags": "0100101111100111011011101001101010000000011100100110101000010000011011102121121212222122211211122112222222111111122211111211211212121212222212111111111111111111111111", "positions_angstrom": [[6.782, 2.084, 7.395], [9.174, 8.266, 10.829], [2.41, 1.189, 8.192], [6.141, 0.869, 5.155], [1.13, 6.58, 11.879], [6.708, 7.78, 6.423], [4.661, 7.701, 11.826], [9.107, 1.333, 11.696], [10.322, 5.232, 9.681], [6.171, 8.232, 11.566], [5.064, 7.15, 17.138], [4.824, 8.987, 5.276], [7.979, 6.825, 6.842], [5.114, 4.979, 12.18], [4.528, 6.103, 9.895], [0.748, 6.395, 10.303], [10.348, 5.186, 8.077], [2.456, 0.439, 9.63], [8.342, 7.307, 9.796], [9.706, 1.882, 7.797], [1.564, 1.385, 10.576], [9.265, 9.877, 19.351], [8.776, 5.727, 10.058], [5.014, 4.557, 7.592], [5.242, 0.604, 10.989], [10.426, 5.354, 6.461], [1.465, 5.712, 6.01], [1.039, 2.754, 11.298], [2.023, 9.412, 9.284], [2.702, 5.34, 8.287], [0.402, 3.818, 10.246], [10.083, 3.88, 5.905], [10.313, 2.293, 12.257], [9.359, 0.531, 8.632], [7.016, 2.098, 5.782], [4.957, 0.007, 5.883], [5.346, 5.989, 5.333], [6.513, 0.741, 8.252], [1.21, 9.049, 7.915], [5.143, 7.518, 5.943], [9.977, 2.309, 6.251], [6.79, 7.666, 10.155], [0.861, 8.204, 12.193], [2.229, 3.266, 12.292], [9.336, 6.486, 5.966], [7.905, 10.429, 8.27], [3.832, 0.148, 10.411], [2.366, 6.455, 7.16], [0.948, 1.643, 5.916], [6.048, 9.862, 11.59], [6.082, 1.22, 9.726], [7.331, 5.355, 7.031], [0.165, 5.665, 12.761], [8.602, 1.874, 5.442], [4.326, 3.556, 9.829], [1.222, 7.476, 7.706], [6.362, 3.542, 5.382], [3.753, 7.246, 6.806], [2.174, 0.802, 6.596], [4.212, 6.178, 11.508], [5.979, 4.816, 6.312], [10.334, 9.829, 8.191], [5.356, 10.391, 7.481], [4.13, 4.898, 8.908], [1.809, 9.721, 6.568], [2.677, 6.132, 11.923], [7.841, 4.342, 15.422], [3.577, 0.885, 5.776], [9.348, 1.051, 10.123], [8.042, 5.444, 14.171], [9.786, 8.758, 12.284], [8.545, 7.534, 8.161], [7.305, 6.073, 21.753], [7.392, 2.128, 17.566], [2.053, 7.192, 22.05], [2.316, 7.163, 14.465], [2.476, 2.038, 19.89], [9.055, 1.941, 22.051], [9.138, 7.321, 19.872], [7.303, 8.6, 21.561], [7.416, 7.533, 17.9], [3.803, 4.609, 23.15], [3.795, 3.352, 21.567], [5.554, 8.565, 23.513], [2.053, 1.944, 22.051], [9.389, 3.776, 15.411], [5.555, 7.191, 22.045], [3.803, 9.858, 23.148], [2.056, 5.758, 23.58], [8.959, 10.284, 16.207], [2.402, 3.779, 17.648], [0.3, 8.599, 21.564], [7.558, 8.655, 19.539], [5.806, 9.135, 16.959], [3.712, 3.456, 19.045], [5.557, 5.757, 23.573], [0.302, 3.35, 21.568], [4.342, 9.293, 18.386], [3.608, 0.47, 19.399], [5.555, 1.941, 22.05], [9.054, 3.314, 23.521], [2.051, 8.566, 23.519], [5.554, 0.505, 23.576], [2.055, 0.507, 23.577], [3.803, 0.826, 21.757], [7.303, 3.349, 21.565], [7.619, 5.027, 19.244], [9.146, 6.288, 17.971], [7.177, 3.077, 19.419], [0.561, 3.663, 17.034], [3.615, 7.418, 18.92], [7.028, 8.291, 15.393], [-0.03, 7.899, 17.769], [0.304, 9.854, 23.148], [7.304, 9.854, 23.146], [9.055, 0.504, 23.578], [5.699, 7.379, 19.812], [6.916, 10.105, 18.327], [5.002, 1.887, 11.973], [8.917, 0.88, 18.015], [0.02, 1.845, 17.363], [7.304, 0.824, 21.759], [5.591, 2.196, 16.44], [6.074, 5.795, 18.263], [9.053, 8.562, 23.516], [0.461, 8.758, 19.523], [1.393, 4.092, 15.007], [7.306, 4.607, 23.146], [5.43, 2.094, 19.956], [9.053, 5.756, 23.575], [7.601, 5.322, 16.699], [0.304, 4.606, 23.152], [8.774, 1.991, 19.78], [5.553, 3.317, 23.518], [1.92, 9.979, 19.181], [0.304, 0.823, 21.758], [0.306, 6.071, 21.759], [2.053, 3.316, 23.523], [9.056, 7.19, 22.046], [3.795, 8.601, 21.563], [4.015, 2.572, 14.97], [3.803, 6.075, 21.758], [1.92, 7.305, 19.912], [10.175, 4.71, 18.365], [7.952, 9.905, 14.599], [9.326, 8.408, 13.791], [2.226, 2.488, 14.232], [6.087, 0.322, 15.798], [10.095, 5.277, 14.423], [5.977, 3.454, 11.158], [7.687, 1.96, 11.993], [5.524, 3.8, 17.89], [1.034, 7.624, 16.282], [7.068, 7.752, 12.762], [10.351, 6.217, 15.962], [4.17, 5.472, 19.123], [6.724, 6.773, 14.287], [9.528, 10.38, 12.337], [1.244, 9.364, 15.502], [6.69, 3.286, 15.147], [5.083, 6.128, 14.584], [4.121, 1.571, 17.804], [3.885, 6.9, 15.683], [2.625, 9.094, 14.132], [2.603, 7.051, 17.101], [4.18, 8.872, 15.367]]}, "run_times": ["melt and quench of 2 cells with the learned potential PET-MAD, 64 runs (166 atoms): 2,006 to 6,921 s each on 4 vCPUs (AMD EPYC, Intel Xeon).", "r²SCAN relaxation, 128 runs (166 atoms): 451 to 1,874 s each on 16 vCPUs (AMD EPYC, Intel Xeon).", "HSE06 single point, 4 runs (166 atoms): 658 to 1,834 s each on 16 vCPUs (AMD EPYC, Intel Xeon)."]}